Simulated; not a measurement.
{"property": "adsorption energy", "adsorbate": "MeSH", "adsorbate_name": "methanethiol", "adsorbate_formula": "CH4S", "surface": "a free monolayer of MoS₂", "series": ["Adsorption of H2S and the thiols, RSH, on a free monolayer of MoS₂, changing the group R"], "definition": "The energy of the slab with one adsorbate, less those of the relaxed clean slab and the free adsorbate, so that a negative one means binding. It has no zero-point, thermal or spin–orbit term.", "method": "Plane-wave PAW DFT, with a dipole correction and Gaussian smearing of 0.01 eV, extrapolated to none. r²SCAN+rVV10 relaxed the slabs at a cutoff of 570 eV with a shifted 2×2 mesh. rev-vdW-DF2, RPBE-D3, HSE06-D3 and ωB97M-V are self-consistent single points on those structures, at 510 eV (570 for ωB97M-V). D3 is the dftd3 library's, with zero damping for RPBE and Becke–Johnson damping for HSE06. The free adsorbate is in a box, at Γ. The DFT code's cutoffs are the middle of a smooth edge, and its single points have its search for lower electronic states. The slab's runs have no spin, and that with the adsorbate was tested for a magnetic state.", "slab": "The sheet has the bulk crystal's lattice, and one atom is held so that it can't drift. Its cell has 32 S and 16 Mo, and one adsorbate on one side, which is 0.72 per nm².", "search": "The learned potential PET-MAD with D3 proposed poses from 80 starts and 48 further moves. DFT took a few steps in 10 trials, and went on to relax 4. The search was for the whole molecule, and didn't look for its reactions, whose products may lie much lower. Starts were put in contact, so a barrier may lie between the gas and a structure here.", "known_errors": "Against 9 measured energies of hydrocarbons, N₂ and CO on graphite or graphene, r²SCAN+rVV10 passed our check. It missed them by 0.01 eV on average (3% of their mean), and changes between like cases by 0.02 eV (7%). The other methods' errors in the energies were 6% in rev-vdW-DF2 and 6% in RPBE-D3. None of those adsorbates had S, so this case counts as unchecked. In 76 adsorptions of molecules on silicon and, less often, its oxide and nitride, mostly weak ones, the mean differences from our values corrected to CCSD(T) were 8% (0.05 eV) for r²SCAN+rVV10, 10% for rev-vdW-DF2, 12% for ωB97M-V, 15% for RPBE-D3 and 17% for HSE06-D3. In 70 random cases, two searches that were at least as thorough as this one differed by over 0.05 eV in five (by up to 1.2 eV, or about 50%), and in a sixth only one of them found a minimum with the molecule whole. So a lower structure is missed in a few per cent or more. In 25 cases, 1.3 to 2 times the area moved the energy by 0.02 eV on average (1%), and 0.19 at most. In 27 cases on nine crystalline faces, a slab half as thick again moved it by 0.01 eV on average (1%) and 0.08 at most, but on rutile TiO₂(110) the thickness moved it by up to 0.3 eV (12%).", "adsorption_energy_eV": {"r²SCAN+rVV10": -0.27, "rev-vdW-DF2": -0.28, "RPBE-D3": -0.29, "HSE06-D3": -0.4, "ωB97M-V": -0.3}, "agreement": "The 5 functionals agree on the sign. They span 0.13 eV, or 48% of r²SCAN+rVV10's value.", "in_r²SCAN+rVV10": {"geometry": {"about": "A bond here is a distance within 0.4 Å of the sum of two covalent radii, or 0.3 Å with H.", "binding": "No atom of it is within bonding distance of the surface, and it has no ordinary hydrogen bond.", "pair_that_comes_nearest_to_a_bond_ang": {"adsorbate S to surface S": 3.55}, "height_of_its_lowest_S_over_the_outermost_S_ang": 3.09, "its_most_changed_bonds_free_and_adsorbed_ang": {"C–H": [[1.087, 1.089], [1.088, 1.089], [1.088, 1.088]], "S–C": [[1.813, 1.812]], "S–H": [[1.342, 1.343]]}, "largest_move_in_the_slab_but_for_H_ang": {"Mo": 0.01}, "shortest_distance_to_its_periodic_images_ang": 9.45}, "parts_of_the_energy_eV": {"straining_the_slab": 0.0, "straining_the_adsorbate": 0.0, "joining_the_two_in_those_shapes": -0.27}, "rVV10's_term_within_the_whole_eV": -0.18, "bader_charges_e": {"net_on_the_adsorbate's_atoms": 0.04}, "dipole_of_the_free_adsorbate_debye": 1.59, "shift_of_the_vacuum_level_on_adsorption_eV": -0.17, "vibrations": {"about": "Harmonic and unscaled. The slab is fixed. Modes against the surface are rough, and those under 100 cm⁻¹ aren't listed.", "free_per_cm": [3139, 3135, 3045, 2685, 1483, 1469, 1348, 1098, 976, 801, 710, 241], "adsorbed_per_cm": [3136, 3126, 3036, 2674, 1475, 1459, 1342, 1093, 969, 799, 708, 249], "change_of_zero_point_energy_on_adsorption_eV": 0.02}, "structure": {"about": "In Å, from the slab's nearest atom, with z along the outward normal.", "cell_ang": [[12.693, 0.0, 0.0], [-6.346, 10.992, 0.0], [0.0, 0.0, 24.0]], "adsorbate": ["C 0.02 -1.62 3.33", "S 1.68 -0.91 3.09", "H -0.67 -1.26 2.57", "H 0.14 -2.69 3.23", "H -0.36 -1.39 4.32", "H 1.31 0.38 3.12"], "nearest_atoms_of_the_slab": ["S 0.00 0.00 0.00", "S -1.59 -2.75 0.00", "S 1.59 -2.76 0.00", "S 3.18 0.00 0.00", "S -3.17 0.00 0.00", "S 1.59 2.74 0.00", "Mo 0.00 -1.84 -1.55", "S 0.00 -5.50 0.00", "Mo 1.59 0.91 -1.55", "S 4.76 -2.75 0.01"]}}, "orbital_levels_from_the_vacuum_eV": {"about": "A thin slab's edges differ from a thick crystal's, and may be those of either face. An empty level within 1.2 eV of the vacuum is left out.", "r²SCAN+rVV10": {"clean_slab_over_the_whole_zone": {"highest_filled": -6.16, "lowest_empty": -4.4}, "free_adsorbate": {"highest_filled": -5.79}, "clean_slab_on_the_mesh": {"highest_filled": -6.19, "lowest_empty": -4.34}, "with_the_adsorbate_on_the_mesh": {"highest_filled": -5.87, "lowest_empty": -4.17, "shares_of_those_on_the_adsorbate": [0.6, 0.0]}}, "HSE06": {"clean_slab_over_the_whole_zone": {"highest_filled": -6.38, "lowest_empty": -4.23}, "free_adsorbate": {"highest_filled": -6.43}, "clean_slab_on_the_mesh": {"highest_filled": -6.44, "lowest_empty": -4.16}, "with_the_adsorbate_on_the_mesh": {"highest_filled": -6.25, "lowest_empty": -4.03, "shares_of_those_on_the_adsorbate": [0.22, 0.0]}}}, "runs_below": "They are those on the slab with its adsorbate, and any that ran out of memory. The references' had like inputs, and are left out with their warnings. The first steps were stopped after six on purpose, which the DFT code can call a failure.", "run_times": ["search for poses with the learned potential PET-MAD-S 1.6.0 and D3 (54 atoms): 314 s on 16 vCPUs (Intel Xeon).", "r²SCAN+rVV10 first steps from several poses in the DFT code, 3 runs (54 atoms): 350 to 538 s each on 8 vCPUs (AMD EPYC, Intel Xeon).", "r²SCAN+rVV10 relaxation, 4 runs (54 atoms): 164 to 1,176 s each on 8 vCPUs (AMD EPYC, Intel Xeon).", "r²SCAN+rVV10 forces at displaced structures, for vibrations, in the DFT code (54 atoms): 1,143 s on 8 vCPUs (AMD EPYC).", "r²SCAN+rVV10 single point, 2 runs (54 atoms): 667 to 743 s each on 8 vCPUs (AMD EPYC).", "rev-vdW-DF2 and RPBE single points (54 atoms): 42 s on 8 vCPUs (AMD EPYC).", "HSE06 single point (54 atoms): 1,091 s on 8 vCPUs (AMD EPYC).", "run in the DFT code that needed more memory: 3,724 s on 8 vCPUs (Intel Xeon).", "ωB97M-V single point (54 atoms): 1,475 s on 16 vCPUs (AMD EPYC)."]}